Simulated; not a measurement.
{"formula": "Ti5WMn4", "space_group": "P4/mmm", "property": "relaxed structure and formation energy", "method": {"name": "r²SCAN", "program": "dft", "known_error": "On magnetic metals in our tests, it missed measured formation enthalpies by 0.08 eV per atom and volumes by 2% on average. Its competing phases and elements may have used any of our builds. Put on one zero, their energies agreed within 0.13 meV per atom in nine of ten, but about one magnetic run in fifty ended in another state."}, "notes": ["A learned potential took the relaxation's first steps, and DFT finished it. No distortion of lower symmetry was looked for, except any that an order of spins or orbitals brings, so the crystal may be unstable against one.", "The values with spin–orbit coupling rest on a further run, with no atom moved and the spins started along c. All the others leave it out.", "The hull is built from a list of measured and predicted phases of these elements, in the same method. Most of those were relaxed by a learned potential and then loosely by DFT, which in a few left the potential's cell as it was.", "In our tests the cohesive energies of 22 transition metals missed by 0.4 eV per atom on average, and a compound carries its elements' errors in proportion.", "The states at the Fermi level are averaged over about 0.1 eV.", "A label such as Ti1 counts that element's sites, in the structure's order.", "The formation energy is relative to ω-Ti (lower in r²SCAN than its usual form), bcc W and antiferromagnetic δ-Mn (lower in r²SCAN than its usual form).", "Our list of phases has no other structure of this formula, so none was compared.", "r²SCAN can give a metal moments that are too large, or that the real one lacks, and can choose the wrong order.", "r²SCAN's large moments on Mn made several metals' volumes over 5% too large in our tests."], "values": {"formation_energy_eV_per_atom": -0.07, "energy_above_hull_meV_per_atom": 39, "cohesive_energy_eV_per_atom": 4.5, "band_gap_eV": 0.0, "states_at_fermi_level_per_eV_per_atom": 1.17, "unenhanced_sommerfeld_coefficient_mJ_per_K2_per_mol_of_atoms": 2.76, "density_g_per_cm3": 7.06, "volume_Å3_per_atom": 15.12, "magnetic_order": "antiferromagnetic", "kind_of_order_is_decided_in_this_method": true, "net_moment_μB_per_formula_unit": 0.0, "formation_energy_with_spin_orbit_eV_per_atom": -0.068, "band_gap_with_spin_orbit_eV": 0.0, "states_at_fermi_level_with_spin_orbit_per_eV_per_atom": 1.16, "dimensions_of_bonding": 3, "is_polar": false, "nearest_neighbours_Å": {"Ti–Mn": 2.66, "Ti–W": 2.71}, "neighbours": {"Ti1": "8 Mn at 2.70 Å and 6 Ti (2 at 2.99 and 4 at 3.16 Å)", "Ti2": "8 Mn (4 at 2.66 and 4 at 2.68 Å) and 6 Ti (1 at 2.99, 1 at 3.05 and 4 at 3.16 Å)", "Ti3": "4 W at 2.71 Å, 4 Mn at 2.76 Å and 6 Ti (2 at 3.05 and 4 at 3.16 Å)", "W": "8 Ti at 2.71 Å, 2 Mn at 3.14 Å and 4 W at 3.16 Å", "Mn1": "8 Ti (4 at 2.68 and 4 at 2.70 Å) and 6 Mn (1 at 2.91, 1 at 3.01 and 4 at 3.16 Å)", "Mn2": "8 Ti (4 at 2.66 and 4 at 2.76 Å), 5 Mn (1 at 2.91 and 4 at 3.16 Å) and 1 W at 3.14 Å"}, "lowest_mixture_of_other_formulas": [{"formula": "TiMn", "space_group": "Pm-3m", "share_of_atoms": 0.8, "formation_energy_eV_per_atom": -0.124, "structure_is_by_analogy": true}, {"formula": "TiW4", "space_group": "R-3m", "share_of_atoms": 0.125, "formation_energy_eV_per_atom": -0.085, "structure_is_from": "our own calculations"}, {"formula": "Ti", "share_of_atoms": 0.075}], "energy_above_that_mixture_meV_per_atom": 39}, "structure": {"cell": {"a": 3.164, "c": 15.111}, "sites": [["Ti", "1a", 0, 0, 0], ["Ti", "2g", 0, 0, 0.1976], ["Ti", "2g", 0, 0, 0.3991], ["W", "1d", 0.5, 0.5, 0.5], ["Mn", "2h", 0.5, 0.5, 0.0996], ["Mn", "2h", 0.5, 0.5, 0.2925]], "relaxed_in": "r²SCAN", "before_relaxation": {"source": "a calculated one from the Alexandria database", "space_group": "P4/mmm", "cell": {"a": 2.997, "c": 15.459}, "sites": [["Ti", "1a", 0, 0, 0], ["Ti", "2g", 0, 0, 0.1933], ["Ti", "2g", 0, 0, 0.3832], ["W", "1d", 0.5, 0.5, 0.5], ["Mn", "2h", 0.5, 0.5, 0.0963], ["Mn", "2h", 0.5, 0.5, 0.2911]]}}, "run_times": {"relaxation_and_ground_state": ["The learned potential PET-OMat, first guess at the structure, which DFT may not use (10 atoms): 7 s on 4 vCPUs (AMD EPYC).", "r²SCAN single point, 3 runs (10 atoms, spin-polarised): from 13 s (64 k-points) to 83 s (256 k-points, light settings) on 4 vCPUs, summing to 2.1 min.", "r²SCAN single point, 9 runs (20 atoms, 128 k-points, spin-polarised, light settings): 12 s to 5.1 min each on 16 vCPUs, summing to 20 min.", "r²SCAN relaxation, 6 runs: from 15 s (10 atoms, 288 k-points, 7 steps) to 69 s (10 atoms, 324 k-points, spin-polarised, 13 steps) on 16 vCPUs, summing to 4.2 min.", "r²SCAN single point, 11 runs (10 atoms): from 17 s (256 k-points, spin-polarised, light settings) to 60 s (576 k-points, spin-polarised) on 4 vCPUs, summing to 5.3 min.", "r²SCAN single point, 14 runs (spin-polarised): from 8 s to 31 s (both of those: 20 atoms, 128 k-points, light settings) on 16 vCPUs, summing to 4.3 min.", "r²SCAN single point with band energies (20 atoms, 288 k-points, bands at 120 k-points, spin-polarised): 35 s on 16 vCPUs (AMD EPYC).", "r²SCAN single point with density of states (20 atoms, 81 k-points, 648-point k-mesh for the density of states, spin-polarised): 18 s on 16 vCPUs (AMD EPYC).", "r²SCAN+SOC single point with density of states (20 atoms, 81 k-points, 648-point k-mesh for the density of states): 2.5 min on 16 vCPUs (Intel Xeon).", "Together these used 8.9 vCPU-hours."]}}